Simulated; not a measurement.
{"formula": "SrCO3", "space_group": "P2_1/m", "property": "relaxed structure and formation energy", "method": {"name": "r²SCAN", "program": "dft", "known_error": "On oxides and halides in our tests, it missed measured formation enthalpies by 0.07 eV per atom and volumes by 1% on average. Its competing phases and elements may have used any of our builds. Put on one zero, their energies agreed within 0.13 meV per atom in nine of ten, but about one magnetic run in fifty ended in another state."}, "notes": ["The hull is built from a list of measured and predicted phases of these elements, in the same method. Most of those were relaxed by a learned potential and then loosely by DFT, which in a few left the potential's cell as it was.", "A label such as O1 counts that element's sites, in the structure's order.", "The gap in r²SCAN is typically 20 to 30% too narrow, by our tests."], "structure": {"cell": {"a": 4.298, "b": 5.081, "c": 6.419, "beta": 108.22}, "sites": [["Sr", "2e", 0.1082, 0.25, 0.2723], ["C", "2e", 0.5013, 0.25, 0.746], ["O", "2e", 0.8029, 0.25, 0.8683], ["O", "4f", 0.3554, 0.0307, 0.6785]], "relaxed_in": "r²SCAN", "before_relaxation": {"source": "a guess, made by putting other elements into another crystal's structure, and relaxing or resizing it with learned potentials", "space_group": "P-1", "cell": {"a": 4.189, "b": 5.102, "c": 6.659, "alpha": 94.44, "beta": 108.28, "gamma": 90.1}, "sites": [["Sr", "2i", 0.1651, 0.2646, 0.2692], ["C", "2i", 0.2405, 0.229, 0.7435], ["O", "2i", 0.0703, 0.2494, 0.8738], ["O", "2i", 0.3135, 0.4382, 0.6659], ["O", "2i", 0.3192, 0.0029, 0.6789]]}}, "values": {"formation_energy_eV_per_atom": -2.446, "energy_above_hull_meV_per_atom": 18, "cohesive_energy_eV_per_atom": 6.03, "band_gap_eV": 5.24, "gap_is_direct": false, "least_direct_gap_eV": 5.38, "density_g_per_cm3": 3.68, "volume_Å3_per_atom": 13.31, "magnetic_order": "none", "dimensions_of_bonding": 3, "is_polar": false, "nearest_neighbours_Å": {"C–O": 1.29, "Sr–O": 2.51}, "neighbours": {"Sr": "9 O at 2.51 to 2.76 Å", "C": "3 O at 1.29 Å", "O1": "1 C at 1.29 Å and 3 Sr (1 at 2.51 and 2 at 2.76 Å)", "O2": "1 C at 1.29 Å and 3 Sr (1 at 2.55, 1 at 2.64 and 1 at 2.73 Å)"}, "shortest_distances_of_other_pairs_Å": {"Sr–C": 2.98}, "lowest_mixture_of_other_formulas": [{"formula": "CO2", "space_group": "Pa-3", "share_of_atoms": 0.6, "formation_energy_eV_per_atom": -1.365, "structure_is_from": "the Materials Project"}, {"formula": "SrO", "space_group": "Fm-3m", "share_of_atoms": 0.4, "formation_energy_eV_per_atom": -2.976, "structure_is_from": "the Materials Project"}], "energy_above_that_mixture_meV_per_atom": -436}, "measured": ["Measured on SrCO3 (strontianite, Pnma): density 3.72 g/cm³ (specific gravity).", "Measured on SrCO3 (Pnma): density 3.7 g/cm³ (288 to 298 K).", "Measured on SrCO3 (strontianite, Pnma): density 3.785 g/cm³ (299 K, X-ray cell volume).", "Measured on SrCO3 (strontianite, Pnma): formation enthalpy -291.4 kcal/mol.", "Measured on SrCO3 (Pnma): formation enthalpy -1220.1 kJ/mol (298 K).", "Measured on SrCO3 (strontianite, Pnma): formation enthalpy -1218 kJ/mol (298 K).", "Measured on SrCO3 (Pnma): volume 12.76 Å³/atom (diffraction).", "Measured on SrCO3 (Pnma): volume 12.95 Å³/atom (diffraction)."], "notes_on_the_results": {"notes": ["DFT reaches this structure both by itself and after a learned potential has taken the relaxation's first steps. No distortion of lower symmetry was looked for, except any that an order of spins or orbitals brings, so the crystal may be unstable against one.", "The crystal's relaxation began in space group P-1 with 10 atoms in the primitive cell, and ended within 0.03 Å of the higher symmetry of space group P2_1/m.", "Through its 9 O, Sr shares edges with 8 Sr and 3 C, and corners with 2 Sr and 3 C. Through its 3 O, C shares edges with 3 Sr, and corners with 3 Sr.", "The formation energy is relative to fcc Sr (ferromagnetic in r²SCAN, unlike the real metal; the moments lower that metal by about 8 meV per Sr atom), graphite and O₂ molecules.", "The crystal lies 18 meV per atom above another structure of this formula, a measured one (COD 9008198) in space group Pnma. That structure has a formation energy of −2.464 eV per atom and 12.9 Å³ per atom, and is listed with 20 atoms in its primitive cell. On its own mesh of k-points, that structure's gap is 5.1 eV in r²SCAN.", "No moments survive from a start with parallel spins.", "The band gap is indirect, from the zone-boundary point k = (0.5, 0, 0) to a point near k = (0.33, 0, −0.38). The least direct gap lies at a point near k = (0.32, 0, −0.45). Here k is in the reciprocal axes of the conventional cell."]}, "run_times": {"relaxation_and_ground_state": ["The learned potential PET-MAD, first guess at the structure, which DFT may not use (10 atoms): 9 s on 4 vCPUs (AMD EPYC).", "r²SCAN single point, 3 runs (10 atoms): from 11 s (270 k-points) to 15 s (72 k-points, spin-polarised) on 4 vCPUs (AMD EPYC), summing to 40 s.", "r²SCAN relaxation, 2 runs (10 atoms, 90 k-points): 6 s (4 steps) and 8 s (7 steps) on 16 vCPUs (AMD EPYC).", "r²SCAN relaxation, 2 runs (10 atoms, 48 k-points): 10 s (2 steps) and 14 s (6 steps) on 4 vCPUs (AMD EPYC).", "r²SCAN single point with band energies (10 atoms, 72 k-points, bands at 162 k-points): 5 s on 16 vCPUs (AMD EPYC).", "r²SCAN single point with band energies, 2 runs (10 atoms, 72 k-points): 8 s (bands at 17 k-points) and 9 s (bands at 48 k-points) on 4 vCPUs (AMD EPYC).", "Together these used 11 vCPU-minutes."]}}